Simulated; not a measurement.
{"formula": "Y6Si2TeSe3", "space_group": "C2/m", "property": "Bader charges", "method": {"name": "r²SCAN+rVV10, with Bader's analysis of the density", "program": "our DFT code", "known_error": "In our tests on over 100 crystals, our DFT code's and VASP's mean charges of an element differed by 0.01 e in the median, and by about 0.3 e at most, in perchlorates, where our DFT code's match a calculation with all the electrons."}, "notes": ["Sites are numbered by element in the order of the structure's list, and are given only where an element's atoms differ by 0.05 e or more.", "A Bader charge is not an oxidation state: in a salt it's usually smaller, and in an alloy it also counts how the atoms share the space.", "Our own script averages the atoms' charges, and gives any maximum of the density on a bond between two like atoms of a non-metal or metalloid to those atoms.", "Electrons between the atoms, as in an electride, count as an atom's unless the density has a maximum there.", "The values leave out spin–orbit coupling."], "structure": {"cell": {"a": 18.015, "b": 4.13, "c": 8.336, "beta": 102.86}, "sites": [["Y", "4i", 0.1703, 0, 0.5765], ["Y", "4i", 0.1733, 0, 0.1057], ["Y", "4i", 0.4919, 0, 0.7301], ["Si", "4i", 0.3327, 0, 0.6646], ["Te", "2a", 0, 0, 0], ["Se", "2c", 0, 0, 0.5], ["Se", "4i", 0.3377, 0, 0.1635]], "relaxed_in": "r²SCAN+rVV10", "starting_structure": "a calculated one from the Alexandria database"}, "values": {"mean_charges_e": {"Y": 1.72, "Si": -2.16, "Te": -1.44, "Se": -1.53}, "charges_of_unlike_sites_e": {"Se1": -1.58, "Se2": -1.5}, "mean_basin_volumes_Å3": {"Y": 16.2, "Si": 34.3, "Te": 37.7, "Se": 32.9}}, "ground_state": {"method": "r²SCAN+rVV10", "program": "our DFT code", "energy_above_hull_meV_per_atom": 35, "magnetic_order": "none"}, "run_times": {"this_property": ["Our DFT code, r²SCAN+rVV10 single point with Bader charges (12 atoms, 288 k-points): 21 s on 16 vCPUs (AMD EPYC)."]}}